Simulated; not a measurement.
{"formula": "ScMg2In", "space_group": "Cmcm", "property": "Bader charges", "method": {"name": "r²SCAN, with Bader's analysis of the density", "program": "our DFT code", "known_error": "In our tests on over 100 crystals, our DFT code's and VASP's mean charges of an element differed by 0.01 e in the median, and by about 0.3 e at most, in perchlorates, where our DFT code's match a calculation with all the electrons."}, "notes": ["A Bader charge is not an oxidation state: in a salt it's usually smaller, and in an alloy it also counts how the atoms share the space.", "Our own script averages the atoms' charges, and gives any maximum of the density on a bond between two like atoms of a non-metal or metalloid to those atoms.", "Electrons between the atoms, as in an electride, count as an atom's unless the density has a maximum there."], "caution": "Some of these results are doubtful; see the notes after them.", "structure": {"cell": {"a": 6.203, "b": 11.31, "c": 4.985}, "sites": [["Sc", "4c", 0, 0.1765, 0.25], ["Mg", "8g", 0.2464, 0.9239, 0.25], ["In", "4c", 0, 0.6689, 0.25]], "relaxed_in": "r²SCAN", "starting_structure": "a calculated one from the Open Quantum Materials Database"}, "values": {"mean_charges_e": {"Sc": 1.21, "Mg": null, "In": -2.95}, "mean_basin_volumes_Å3": {"Sc": 14.9, "Mg": 11.2, "In": 47.3}, "electrons_outside_the_atoms_per_formula_unit": null}, "ground_state": {"method": "r²SCAN", "program": "our DFT code", "energy_above_hull_meV_per_atom": 8, "magnetic_order": "none"}, "notes_on_the_results": {"notes": ["The density has maxima away from the nuclei, whose 0.31 electrons per formula unit belong to no atom.", "Some are so faint that a small change of the density could remove them. Mg has +1.03 e with them and about +0.87 without, so its charge is not settled.", "The basins leave out 3% of the cell, where the density is under 0.001 electrons per bohr³ or belongs to no atom.", "The remaining notes are on the crystal's structure and ground state.", "The crystal lies 8 meV per atom above another structure of this formula, one from Alexandria in space group P4/mmm."]}, "run_times": {"this_property": ["Our DFT code, r²SCAN single point with Bader charges (8 atoms, 504 k-points): 25 s on 4 vCPUs (AMD EPYC)."]}}